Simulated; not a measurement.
{"material": "amorphous SiO₂/largely crystalline HfO₂ with an oxide layer of 75% Sm and 25% Ga", "family": "dipole layers between amorphous silica and largely crystalline hafnia", "design": {"dopant": "Sm", "codopant": "Ga", "share": 25}, "added_cations_1e14_per_cm2": {"Ga": 1.81, "Sm": 5.44}, "method": "Learned potentials made this structure. NEP89 quenched the two films, and PET-MAD relaxed them, and then, with every mass set to 25 u, melted the middle of the stack at 5000 K, held it at 3200 K for 4.5 ps, cooled it to 1400 K in 9 ps and then to 100 K, and relaxed it. r²SCAN in our DFT code at 500 eV (PAW, Γ point, dipole correction) then relaxed it for up to 12 steps, towards 0.12 eV/Å. Atoms tagged 0 stayed where the potentials put them, and those tagged 2 moved as one body. The undoped stacks' and crystalline oxides' values were calculated beforehand in our DFT code, with the same PAW files. A threshold shift is the vacuum step of a blank, which is the same stack with a layer of HfO₂, less this stack's. The learned potential is poor for open 4f shells, so it melted Y in place of Sm, and only the DFT relaxation tells the two apart. There Sm is trivalent, with its 4f electrons held in the core, so their levels are left out of the gap.", "check_against_measurements": "This method missed its check: for six elements, differences between mean shifts were 0.32 V off, where 0.25 was allowed and predicting no change gives 0.44. That supports a large change's direction, and not its size. The other quantities are unchecked. No measured shift was compared for Ga. No measured shift was compared for Sm.", "limits": "There is no silicon channel, gate metal or fixed charge, and the layer was put at the interface by hand. The potentials have no explicit long-range electrostatics. PET-MAD's energies favour large dipoles more than r²SCAN's do, so it probably exaggerates differences between layers. The slab's free faces can set its gap. The melt's height is fixed by an assumed volume for each oxide, which the added thickness mostly repeats.", "note": "This is one small glass. Its step scatters from glass to glass by 0.6 to 1.2 V, depending on the layer, so only the mean of many is a prediction. A state's shares are as our DFT code divides it among the atoms, and another division would give other shares.", "caution": "Some of these results are doubtful; see the notes after them.", "zero_of_the_shifts": "The blank only adds HfO₂ to HfO₂, which should shift nothing, yet its vacuum step lies 0.26 ± 0.05 V from that of the stack with no layer, for an unknown cause. So the zero of these shifts is unsure by about that much, and those from the blank were mostly more negative than the measured ones.", "threshold_shift_of_all_cells_V": {"mean": -0.354, "standard_error": 0.072, "cells": 126, "mean_from_the_stack_with_no_layer": -0.102}, "r2SCAN": {"vacuum_step_hafnia_less_silica_eV": -1.458, "slab_gap_eV": 4.346, "highest_filled_state_shares": {"Si": 0.02, "O": 0.95, "Hf": 0.01, "Sm": 0.02, "Ga": 0.01}, "lowest_empty_state_shares": {"Si": 0.01, "O": 0.48, "Hf": 0.44, "Sm": 0.05, "Ga": 0.02}, "threshold_shift_V": -0.085, "largest_force_left_eV_per_angstrom": 0.721, "dopants": {"Ga": {"effective_coordination_number": 3.96, "oxygen_bond_angstrom": 1.882, "share_of_its_oxygens_on_Si": 0.29, "share_of_its_oxygens_on_Hf": 0.43}, "Sm": {"effective_coordination_number": 5.6, "oxygen_bond_angstrom": 2.361, "share_of_its_oxygens_on_Si": 0.16, "share_of_its_oxygens_on_Hf": 0.76}}, "Si_O_Si_bridges": 46, "oxygens_on_one_Si": 5, "O_O_bonds": 0}, "structure_from_the_learned_potentials": {"cell_angstrom": [10.5, 10.5, 29.0], "elements": "Si O Si Si Si O O O O Si O O Si O O O O O Si O O Si O O Si Si O Si O Si O O O O Si O O Si O Si O O O Si Si O Si Si Si O Si O O O Si O O O O O O O O Si O O O O O Si O O Hf O Hf O O O O O O Hf O O O Hf Hf O Hf O O Hf Hf Hf O O Hf O Hf O O Hf Hf Hf O Hf O O O Hf O O Hf Hf Hf O O O O O O Hf O O Hf O O O O O O O O O O Hf O O Hf Hf O O O O Sm O Sm O O O O Sm O Sm O O O O Ga O Sm Sm Ga O", "tags": "00001001110001000001110011011001110110111000011011000011100110111100100022121212221221212222211121112112212222112212212112211122222111111211111111111111111111111111", "positions_angstrom": [[8.664, 9.329, 6.217], [10.185, 8.838, 6.156], [7.684, 6.596, 6.07], [7.259, 2.282, 8.496], [7.769, 8.797, 11.676], [2.057, 10.131, 6.138], [5.978, 1.662, 7.702], [8.92, 2.848, 15.54], [3.808, 7.556, 11.863], [2.759, 2.354, 9.084], [9.453, 3.037, 5.223], [3.985, 9.291, 7.613], [4.941, 5.082, 6.243], [10.252, 10.328, 9.563], [10.035, 4.465, 7.472], [1.264, 8.725, 8.201], [8.048, 9.364, 7.737], [1.68, 3.224, 8.269], [7.469, 8.053, 8.536], [3.506, 10.032, 12.761], [3.541, 7.302, 9.341], [2.604, 0.627, 13.624], [6.226, 5.941, 5.727], [8.746, 0.332, 5.606], [5.216, 4.373, 9.196], [3.736, 6.384, 10.663], [8.416, 2.32, 7.38], [9.148, 0.682, 10.42], [4.102, 3.21, 9.377], [5.539, 1.998, 6.156], [4.389, 0.881, 5.886], [2.458, 5.476, 10.856], [0.138, 7.968, 10.66], [7.875, 1.319, 9.647], [3.386, 0.126, 6.927], [2.126, 1.849, 10.478], [0.291, 4.788, 9.886], [2.026, 5.938, 6.09], [8.564, 10.207, 11.57], [3.522, 9.177, 11.408], [6.698, 3.68, 9.144], [6.88, 1.986, 5.233], [7.811, 8.13, 5.468], [4.512, 8.522, 8.914], [0.859, 4.606, 8.386], [9.989, 1.891, 11.074], [1.001, 2.016, 11.629], [1.22, 8.806, 6.58], [1.024, 4.934, 11.327], [5.05, 5.44, 10.445], [9.922, 4.499, 5.843], [8.8, 5.603, 5.448], [1.813, 5.718, 7.691], [5.887, 7.891, 8.395], [10.316, 7.493, 12.185], [1.125, 3.55, 12.162], [6.526, 9.033, 12.682], [4.932, 5.23, 7.846], [3.539, 5.602, 5.624], [2.134, 9.448, 10.617], [1.219, 0.906, 12.777], [0.9, 5.006, 5.327], [4.668, 9.445, 10.267], [0.828, 9.117, 9.715], [7.676, 8.206, 10.147], [0.189, 5.925, 12.267], [4.967, 3.49, 5.932], [1.839, 7.519, 5.837], [0.387, 8.181, 13.533], [8.409, 1.913, 5.809], [7.998, 6.759, 7.684], [3.024, 1.074, 8.171], [6.361, 5.239, 22.251], [7.472, 3.489, 21.961], [3.848, 10.286, 19.58], [10.194, 10.486, 21.763], [1.916, 6.923, 17.92], [7.803, 1.74, 23.775], [0.092, 1.208, 17.36], [4.994, 1.736, 23.727], [10.193, 3.482, 21.759], [3.696, 10.486, 23.35], [4.012, 8.228, 19.583], [2.224, 10.485, 21.958], [7.474, 10.491, 21.961], [2.447, 7.014, 19.785], [1.109, 1.736, 22.24], [3.802, 5.534, 19.54], [1.111, 8.736, 22.243], [2.552, 8.737, 23.773], [2.551, 1.739, 23.766], [8.948, 3.486, 23.348], [1.11, 5.235, 22.241], [7.175, 3.468, 19.089], [8.978, 10.083, 18.739], [5.818, 5.184, 15.264], [6.361, 8.74, 22.249], [6.581, 0.968, 15.302], [9.488, 8.112, 15.013], [3.452, 5.025, 13.349], [4.945, 10.489, 21.767], [5.879, 6.98, 19.415], [0.407, 3.61, 19.441], [8.948, 10.488, 23.35], [7.805, 5.237, 23.777], [0.385, 0.0, 19.137], [10.246, 1.737, 23.719], [4.995, 5.238, 23.726], [2.223, 6.986, 21.959], [6.358, 1.739, 22.25], [6.442, 5.139, 20.106], [3.755, 3.322, 15.976], [3.697, 6.985, 23.351], [3.694, 3.486, 23.35], [7.109, 0.101, 19.303], [10.191, 6.985, 21.759], [4.994, 8.736, 23.723], [2.345, 10.362, 18.14], [2.552, 5.236, 23.772], [0.169, 8.354, 16.543], [3.508, 1.602, 20.189], [8.95, 6.987, 23.351], [7.804, 8.743, 23.777], [6.512, 1.799, 20.185], [3.948, 3.433, 19.799], [2.325, 3.413, 18.477], [4.943, 6.987, 21.766], [10.246, 5.234, 23.716], [4.943, 3.486, 21.768], [2.224, 3.488, 21.954], [10.246, 8.732, 23.719], [3.373, 2.025, 13.672], [1.147, 8.737, 20.033], [5.336, 10.44, 18.387], [0.815, 1.671, 20.085], [7.085, 6.163, 16.523], [1.014, 5.415, 20.133], [7.473, 6.99, 21.966], [6.441, 9.578, 14.662], [8.762, 1.114, 16.398], [9.264, 6.059, 15.841], [6.565, 8.781, 20.125], [9.025, 3.219, 19.411], [5.323, 6.617, 17.541], [5.969, 2.981, 16.076], [5.129, 3.343, 18.26], [4.553, 6.616, 14.1], [2.262, 0.112, 15.135], [4.713, 8.832, 15.147], [7.411, 1.616, 17.779], [7.372, 7.814, 15.263], [2.128, 1.876, 16.713], [3.058, 6.676, 15.586], [3.48, 5.261, 17.168], [8.723, 9.964, 15.173], [1.224, 3.563, 15.368], [7.797, 6.928, 18.328], [10.482, 4.641, 17.71], [2.824, 3.678, 14.295], [8.702, 7.691, 12.473], [2.557, 8.628, 16.282], [10.07, 6.757, 18.03], [10.063, 4.236, 15.943], [7.365, 4.312, 17.268]]}, "structure_after_r2SCAN": {"cell_angstrom": [10.5, 10.5, 29.0], "elements": "Si O Si Si Si O O O O Si O O Si O O O O O Si O O Si O O Si Si O Si O Si O O O O Si O O Si O Si O O O Si Si O Si Si Si O Si O O O Si O O O O O O O O Si O O O O O Si O O Hf O Hf O O O O O O Hf O O O Hf Hf O Hf O O Hf Hf Hf O O Hf O Hf O O Hf Hf Hf O Hf O O O Hf O O Hf Hf Hf O O O O O O Hf O O Hf O O O O O O O O O O Hf O O Hf Hf O O O O Sm O Sm O O O O Sm O Sm O O O O Ga O Sm Sm Ga O", "tags": "00001001110001000001110011011001110110111000011011000011100110111100100022121212221221212222211121112112212222112212212112211122222111111211111111111111111111111111", "positions_angstrom": [[8.664, 9.329, 6.217], [10.185, 8.838, 6.156], [7.684, 6.596, 6.07], [7.259, 2.282, 8.496], [7.947, 8.842, 11.59], [2.057, 10.131, 6.138], [5.978, 1.662, 7.702], [9.923, 3.534, 15.151], [3.91, 7.871, 11.89], [2.793, 2.38, 9.065], [9.453, 3.037, 5.223], [3.985, 9.291, 7.613], [4.941, 5.082, 6.243], [10.32, 10.435, 9.509], [10.035, 4.465, 7.472], [1.264, 8.725, 8.201], [8.048, 9.364, 7.737], [1.68, 3.224, 8.269], [7.469, 8.053, 8.536], [3.771, 10.433, 12.513], [3.657, 7.322, 9.553], [2.966, 1.046, 13.401], [6.226, 5.941, 5.727], [8.746, 0.332, 5.606], [5.238, 4.415, 9.206], [3.875, 6.388, 10.994], [8.416, 2.32, 7.38], [9.236, 0.775, 10.39], [4.127, 3.234, 9.359], [5.539, 1.998, 6.156], [4.389, 0.881, 5.886], [2.463, 5.611, 10.885], [0.198, 8.012, 10.539], [7.92, 1.359, 9.66], [3.386, 0.126, 6.927], [2.169, 1.935, 10.48], [0.287, 4.851, 9.875], [2.026, 5.938, 6.09], [8.711, 10.27, 11.551], [3.61, 9.399, 11.285], [6.71, 3.684, 9.125], [6.88, 1.986, 5.233], [7.811, 8.13, 5.468], [4.512, 8.522, 8.914], [0.859, 4.606, 8.386], [10.048, 1.966, 11.106], [1.063, 2.17, 11.628], [1.22, 8.806, 6.58], [1.036, 5.061, 11.291], [5.149, 5.465, 10.438], [9.922, 4.499, 5.843], [8.8, 5.603, 5.448], [1.813, 5.718, 7.691], [5.887, 7.891, 8.395], [10.459, 7.617, 12.092], [1.162, 3.699, 12.14], [6.713, 9.103, 12.599], [4.932, 5.23, 7.846], [3.539, 5.602, 5.624], [2.162, 9.61, 10.589], [1.425, 1.17, 12.843], [0.9, 5.006, 5.327], [4.727, 9.62, 10.125], [0.887, 9.209, 9.681], [7.75, 8.217, 10.118], [0.276, 6.054, 12.297], [4.967, 3.49, 5.932], [1.839, 7.519, 5.837], [0.733, 8.523, 13.19], [8.409, 1.913, 5.809], [7.998, 6.759, 7.684], [3.024, 1.074, 8.171], [7.319, 5.814, 21.825], [8.431, 4.064, 21.535], [4.888, 10.902, 19.241], [11.152, 11.062, 21.337], [2.853, 7.442, 17.564], [8.761, 2.315, 23.349], [1.054, 1.875, 17.057], [5.952, 2.312, 23.301], [11.151, 4.057, 21.333], [4.655, 11.061, 22.924], [4.895, 8.842, 19.115], [3.183, 11.061, 21.532], [8.432, 11.066, 21.535], [3.42, 7.555, 19.398], [2.067, 2.311, 21.814], [4.773, 6.108, 19.195], [2.069, 9.311, 21.816], [3.511, 9.312, 23.346], [3.51, 2.314, 23.34], [9.907, 4.061, 22.922], [2.069, 5.81, 21.815], [8.105, 4.04, 18.684], [9.943, 10.622, 18.424], [6.765, 5.858, 14.851], [7.32, 9.316, 21.823], [7.325, 1.613, 14.671], [10.315, 8.788, 14.94], [4.268, 5.582, 12.657], [5.903, 11.064, 21.341], [6.753, 7.554, 19.028], [1.305, 4.172, 19.026], [9.906, 11.064, 22.924], [8.763, 5.812, 23.351], [1.347, 0.578, 18.777], [11.205, 2.312, 23.293], [5.953, 5.813, 23.299], [3.181, 7.561, 21.533], [7.317, 2.315, 21.824], [7.389, 5.695, 19.694], [4.702, 3.939, 15.34], [4.655, 7.56, 22.925], [4.653, 4.061, 22.924], [8.063, 0.683, 18.837], [11.15, 7.56, 21.333], [5.953, 9.311, 23.296], [3.31, 11.007, 17.879], [3.51, 5.811, 23.345], [1.021, 9.026, 16.459], [4.46, 2.202, 19.842], [9.909, 7.562, 22.924], [8.763, 9.318, 23.35], [7.458, 2.349, 19.752], [4.894, 4.005, 19.383], [3.25, 4.003, 18.093], [5.902, 7.562, 21.34], [11.205, 5.81, 23.29], [5.902, 4.062, 21.341], [3.182, 4.063, 21.528], [11.205, 9.307, 23.292], [3.631, 2.503, 13.388], [1.998, 9.223, 19.601], [6.274, 11.06, 17.936], [1.774, 2.26, 19.701], [7.988, 6.786, 16.197], [1.94, 5.99, 19.734], [8.431, 7.565, 21.54], [7.223, 10.194, 14.387], [9.836, 1.808, 16.019], [10.077, 6.732, 15.509], [7.422, 9.404, 19.708], [9.94, 3.655, 18.989], [6.188, 7.208, 17.164], [6.957, 3.597, 15.569], [6.046, 3.878, 17.817], [5.458, 7.287, 13.673], [2.888, 0.554, 14.942], [5.572, 9.562, 15.072], [8.362, 2.16, 17.29], [8.24, 8.572, 15.173], [3.138, 2.467, 16.288], [3.882, 7.263, 15.109], [4.324, 5.798, 16.704], [9.599, 10.674, 14.893], [2.202, 4.491, 15.1], [8.63, 7.54, 18.045], [11.313, 5.327, 17.421], [3.597, 4.314, 13.805], [8.864, 7.772, 12.4], [3.555, 9.205, 16.135], [10.95, 7.508, 18.096], [10.963, 5.01, 15.62], [8.316, 4.93, 16.896]]}, "notes_on_the_results": {"known_limit": "Where our DFT code holds a lanthanide's 4f shell in the core, it uses pslibrary's PAW files with an added f projector. That projector was set by agreement with VASP, so a repeat in VASP isn't wholly independent. "}, "run_times": ["melt and quench of 2 cells with the learned potential PET-MAD, 64 runs (164 atoms): 3,313 to 5,301 s each on 4 vCPUs (AMD EPYC, Intel Xeon).", "r²SCAN relaxation in our DFT code, 128 runs (164 atoms): 157 to 1,051 s each on 16 vCPUs (AMD EPYC, Intel Xeon).", "HSE06 single point in our DFT code, 4 runs (164 atoms): 526 to 1,251 s each on 16 vCPUs (AMD EPYC, Intel Xeon)."]}